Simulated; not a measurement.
{"formula": "Ba2MgSe3", "space_group": "Pnma", "property": "phonon spectrum", "method": {"name": "harmonic phonons by finite displacements in r²SCAN+rVV10", "program": "The DFT code for the forces and phonopy 4.13 for the interpolation, with our own scripts for the force constants and sums", "known_error": "In our tests of r²SCAN on insulators without moments, the highest optical frequency at Γ, without any longitudinal shift, was typically 1.3% from the measured one (91 crystals) and the entropy at 298 K 1.2% (62), with nine in ten within about 6 and 4%, but one soft polar mode was 30% too low."}, "notes": ["The force constants are from frozen waves at 8 distinct wavevectors, on a superlattice that is at least 8 Å across.", "The LO–TO splitting is from Born charges and ε∞ found by perturbation theory with r²SCAN.", "The optical frequencies at Γ are without the shift of the longitudinal modes.", "On a superlattice under 10 Å across the displacements may be off by 5% or more, since it has few of the long waves on which they rest.", "The sums over the modes are given whether or not the crystal survives to each temperature, and leave out anharmonicity and thermal expansion.", "An instability between the calculated wavevectors could be missed, as could a weak one to a uniform strain.", "The Debye temperature is that of a Debye spectrum with the same mean frequency, and can lie far from the usual one, which rests on the sound waves.", "The dispersion's lines are in the reciprocal axes of the conventional cell, and run from Γ up to the wave that doubles the primitive cell. A point with * is interpolated, which is least sure for the lowest branches, and can make a real mode imaginary. At ζ = 0 the longitudinal modes have their shift for that direction. On a superlattice under 10 Å across, a low mode with * can be off by half or more, as one was in our test of HfVGe.", "Wavevectors q are in the reciprocal axes of the conventional cell.", "The remaining notes are on the crystal's structure and ground state.", "The gap in r²SCAN+rVV10 is typically 20 to 30% too narrow, by our tests."], "structure": {"cell": {"a": 9.201, "b": 4.477, "c": 17.824}, "sites": [["Ba", "4c", 0.08, 0.25, 0.2137], ["Ba", "4c", 0.2363, 0.25, 0.9563], ["Mg", "4c", 0.1247, 0.25, 0.6319], ["Se", "4c", 0.0066, 0.25, 0.4018], ["Se", "4c", 0.1822, 0.25, 0.7728], ["Se", "4c", 0.3762, 0.25, 0.5723]], "relaxed_in": "r²SCAN+rVV10", "starting_structure": "a calculated one from the Alexandria database"}, "values": {"has_imaginary_modes": false, "highest_frequency_cm-1": 313, "optical_frequencies_at_gamma_cm-1": [33, 38, 40, 43, 57, 58, 58, 60, 60, 64, 65, 70, 72, 73, 74, 81, 82, 82, 82, 92, 93, 93, 94, 98, 98, 99, 100, 101, 101, 103, 105, 106, 106, 108, 109, 110, 112, 113, 118, 121, 122, 122, 122, 122, 124, 129, 129, 130, 134, 135, 142, 147, 154, 162, 163, 166, 171, 254, 254, 255, 255, 276, 276, 277, 294, 295, 295, 304, 306], "highest_longitudinal_frequency_at_gamma_cm-1": 313, "frequencies_at_zone_boundary_cm-1": {"q = (0, 0, 1/2)": [20, 20, 20, 20, 35, 35, 52, 52, 53, 53, 60, 60, 66, 66, 67, 67, 77, 77, 82, 82, 89, 89, 92, 92, 93, 93, 98, 98, 100, 100, 100, 100, 102, 102, 106, 106, 109, 109, 112, 112, 118, 118, 120, 120, 124, 124, 125, 125, 129, 129, 134, 134, 140, 140, 158, 158, 164, 164, 168, 168, 254, 254, 255, 255, 276, 276, 292, 292, 298, 298, 306, 306], "q = (1/2, 0, 1/2)": [38, 38, 40, 40, 43, 43, 48, 48, 62, 62, 65, 65, 65, 65, 67, 67, 70, 70, 74, 74, 84, 84, 86, 86, 95, 95, 97, 97, 98, 98, 98, 98, 102, 102, 110, 110, 111, 111, 112, 112, 119, 119, 121, 121, 122, 122, 122, 122, 129, 129, 134, 134, 146, 146, 150, 150, 168, 168, 171, 171, 254, 254, 255, 255, 276, 276, 276, 276, 307, 307, 311, 311], "q = (1/2, 0, 0)": [38, 38, 40, 40, 46, 46, 49, 49, 57, 57, 62, 62, 63, 63, 68, 68, 72, 72, 81, 81, 83, 83, 86, 86, 91, 91, 97, 97, 98, 98, 100, 100, 101, 101, 111, 111, 112, 112, 112, 112, 114, 114, 122, 122, 122, 122, 124, 124, 129, 129, 137, 137, 144, 144, 151, 151, 166, 166, 172, 172, 254, 254, 255, 255, 275, 275, 276, 276, 307, 307, 311, 311], "q = (0, 1/2, 1/2)": [54, 54, 64, 64, 64, 64, 68, 68, 68, 68, 72, 72, 74, 74, 76, 76, 78, 78, 85, 85, 86, 86, 90, 90, 94, 94, 104, 104, 104, 104, 109, 109, 112, 112, 112, 112, 117, 117, 118, 118, 122, 122, 126, 126, 128, 128, 130, 130, 134, 134, 137, 137, 141, 141, 143, 143, 172, 172, 173, 173, 266, 266, 271, 271, 274, 274, 276, 276, 284, 284, 284, 284], "q = (0, 1/2, 0)": [55, 55, 62, 62, 64, 64, 68, 68, 69, 69, 72, 72, 73, 73, 78, 78, 78, 78, 85, 85, 87, 87, 89, 89, 95, 95, 101, 101, 108, 108, 109, 109, 110, 110, 113, 113, 117, 117, 118, 118, 123, 123, 127, 127, 128, 128, 130, 130, 135, 135, 136, 136, 142, 142, 142, 142, 172, 172, 173, 173, 267, 267, 270, 270, 274, 274, 276, 276, 284, 284, 284, 284], "q = (1/2, 1/2, 0)": [60, 60, 60, 60, 66, 66, 66, 66, 69, 69, 69, 69, 75, 75, 75, 75, 84, 84, 84, 84, 90, 90, 90, 90, 94, 94, 94, 94, 107, 107, 107, 107, 114, 114, 114, 114, 116, 116, 116, 116, 126, 126, 126, 126, 128, 128, 128, 128, 136, 136, 136, 136, 140, 140, 140, 140, 173, 173, 173, 173, 268, 268, 268, 268, 274, 274, 274, 274, 285, 285, 285, 285], "q = (1/2, 1/2, 1/2)": [61, 61, 61, 61, 66, 66, 66, 66, 70, 70, 70, 70, 74, 74, 74, 74, 84, 84, 84, 84, 91, 91, 91, 91, 94, 94, 94, 94, 107, 107, 107, 107, 114, 114, 114, 114, 116, 116, 116, 116, 126, 126, 126, 126, 128, 128, 128, 128, 137, 137, 137, 137, 139, 139, 139, 139, 173, 173, 173, 173, 268, 268, 268, 268, 274, 274, 274, 274, 285, 285, 285, 285]}, "dispersion_cm-1": {"(ζ, 0, 0)": {"ζ = 0": [0, 0, 0, 33, 38, 40, 43, 57, 58, 58, 60, 60, 64, 65, 70, 72, 73, 75, 81, 82, 82, 83, 92, 93, 93, 94, 98, 98, 100, 101, 101, 103, 105, 105, 106, 108, 109, 110, 112, 113, 115, 118, 121, 122, 122, 122, 122, 124, 129, 130, 133, 135, 142, 147, 149, 161, 162, 163, 166, 173, 254, 254, 255, 255, 276, 277, 277, 294, 295, 304, 306, 313], "ζ = 1/4*": [20, 22, 32, 41, 41, 41, 45, 55, 55, 56, 59, 62, 63, 67, 71, 73, 74, 75, 77, 81, 83, 84, 85, 90, 94, 94, 95, 98, 98, 98, 101, 103, 104, 104, 109, 109, 110, 110, 111, 112, 113, 118, 119, 122, 122, 124, 124, 125, 127, 129, 135, 137, 144, 146, 146, 157, 164, 165, 168, 173, 254, 254, 255, 255, 274, 276, 277, 283, 305, 307, 307, 313], "ζ = 1/2": [38, 38, 40, 40, 46, 46, 49, 49, 57, 57, 62, 62, 63, 63, 68, 68, 72, 72, 81, 81, 83, 83, 86, 86, 91, 91, 97, 97, 98, 98, 100, 100, 101, 101, 111, 111, 112, 112, 112, 112, 114, 114, 122, 122, 122, 122, 124, 124, 129, 129, 137, 137, 144, 144, 151, 151, 166, 166, 172, 172, 254, 254, 255, 255, 275, 275, 276, 276, 307, 307, 311, 311]}, "(0, ζ, 0)": {"ζ = 0": [0, 0, 0, 33, 38, 40, 43, 57, 58, 58, 60, 60, 64, 65, 70, 72, 73, 74, 81, 82, 82, 83, 92, 93, 93, 94, 98, 98, 99, 101, 101, 102, 103, 105, 106, 106, 108, 109, 110, 112, 113, 118, 121, 122, 122, 122, 124, 129, 129, 130, 133, 135, 142, 147, 154, 154, 162, 163, 166, 171, 254, 255, 255, 276, 277, 277, 285, 294, 295, 295, 304, 306], "ζ = 1/4*": [41, 45, 46, 52, 52, 60, 63, 66, 66, 68, 69, 69, 69, 70, 76, 79, 79, 79, 79, 81, 82, 85, 85, 86, 92, 93, 94, 97, 101, 102, 102, 103, 104, 114, 115, 115, 118, 118, 119, 119, 120, 123, 124, 124, 125, 126, 127, 128, 132, 133, 133, 136, 142, 143, 144, 150, 161, 163, 164, 165, 262, 264, 267, 275, 275, 278, 280, 285, 286, 288, 292, 294], "ζ = 1/2": [55, 55, 62, 62, 64, 64, 68, 68, 69, 69, 72, 72, 73, 73, 78, 78, 78, 78, 85, 85, 87, 87, 89, 89, 95, 95, 101, 101, 108, 108, 109, 109, 110, 110, 113, 113, 117, 117, 118, 118, 123, 123, 127, 127, 128, 128, 130, 130, 135, 135, 136, 136, 142, 142, 142, 142, 172, 172, 173, 173, 267, 267, 270, 270, 274, 274, 276, 276, 284, 284, 284, 284]}, "(0, 0, ζ)": {"ζ = 0": [0, 0, 0, 33, 38, 40, 43, 57, 58, 58, 60, 60, 64, 65, 70, 72, 73, 74, 81, 82, 82, 89, 92, 93, 94, 94, 98, 98, 99, 100, 101, 102, 103, 105, 106, 106, 108, 109, 110, 112, 113, 118, 121, 122, 122, 122, 124, 129, 129, 130, 133, 135, 140, 142, 154, 161, 163, 163, 166, 171, 254, 254, 255, 255, 276, 277, 291, 294, 295, 302, 304, 306], "ζ = 1/4*": [10, 10, 18, 28, 30, 46, 47, 49, 56, 57, 60, 60, 65, 66, 68, 69, 75, 80, 82, 82, 82, 89, 91, 93, 94, 95, 96, 99, 100, 100, 101, 101, 102, 103, 105, 107, 108, 109, 112, 113, 114, 119, 121, 121, 122, 123, 124, 128, 129, 129, 133, 135, 140, 141, 155, 160, 163, 165, 166, 170, 254, 254, 255, 255, 276, 276, 291, 293, 296, 301, 305, 306], "ζ = 1/2": [20, 20, 20, 20, 35, 35, 52, 52, 53, 53, 60, 60, 66, 66, 67, 67, 77, 77, 82, 82, 89, 89, 92, 92, 93, 93, 98, 98, 100, 100, 100, 100, 102, 102, 106, 106, 109, 109, 112, 112, 118, 118, 120, 120, 124, 124, 125, 125, 129, 129, 134, 134, 140, 140, 158, 158, 164, 164, 168, 168, 254, 254, 255, 255, 276, 276, 292, 292, 298, 298, 306, 306]}}, "density_of_states": {"bin_width_cm-1": 20, "percent_of_modes": [0, 2, 7, 16, 16, 16, 16, 5, 6, 0, 0, 0, 2, 9, 5, 2]}, "mean_frequency_cm-1": 131, "mean_frequency_by_element_cm-1": {"Ba": 86, "Mg": 252, "Se": 121}, "debye_temperature_of_the_mean_frequency_K": 252, "widest_gap_cm-1": 81, "branch_groups": [{"branches": 60, "range_cm-1": [0, 173], "kinetic_energy_percent": {"Se": 57, "Ba": 40}}, {"branches": 12, "range_cm-1": [254, 313], "kinetic_energy_percent": {"Mg": 85, "Se": 14}}], "zero_point_energy_meV_per_atom": 24.4, "vibrational_free_energy_meV_per_atom": {"50 K": 23, "100 K": 17, "200 K": -8, "298 K": -44, "600 K": -200, "1000 K": -466}, "vibrational_entropy_J_per_K_mol_atoms": {"50 K": 6.1, "100 K": 16.5, "200 K": 31.0, "298 K": 40.3, "600 K": 57.4, "1000 K": 70.0}, "isochoric_heat_capacity_J_per_K_mol_atoms": {"50 K": 11.0, "100 K": 18.5, "200 K": 22.8, "298 K": 23.9, "600 K": 24.7, "1000 K": 24.8}, "isochoric_specific_heat_at_298_K_J_per_g_K": 0.268, "mean_on_site_force_constant_N_per_m": {"Ba": 68, "Mg": 97, "Se": 78}, "rms_displacement_along_one_axis_at_298_K_Å": {"Ba": 0.104, "Mg": 0.105, "Se": 0.104}, "rms_displacement_along_one_axis_at_0_K_Å": {"Ba": 0.04, "Mg": 0.058, "Se": 0.045}, "rms_displacement_by_axis_at_298_K_Å": {"Ba": {"a": 0.107, "b": 0.098, "c": 0.106}, "Mg": {"a": 0.103, "b": 0.104, "c": 0.109}, "Se": {"a": 0.105, "b": 0.102, "c": 0.106}}}, "ground_state": {"method": "r²SCAN+rVV10", "program": "dft", "energy_above_hull_meV_per_atom": 0, "magnetic_order": "none"}, "notes_on_the_results": {"notes": ["The zone's boundary is listed only where a wave doubles the cell. The softest mode there has 53% of its kinetic energy on Ba and 43% on Se, and moves the atoms mostly along a."]}, "run_times": {"this_property": ["r²SCAN+rVV10 single point, 98 runs: from 18 s (24 atoms, 48 k-points) to 2.7 min (48 atoms, 24 k-points) on 16 vCPUs, summing to 2.1 h.", "r²SCAN DFPT permittivity and Born charges with their ground state (24 atoms, 30 k-points, further k-points of its own for the field's response): 92 s on 16 vCPUs (Intel Xeon).", "phonopy, phonon spectrum and thermal properties from given force constants (24 atoms): 6 s on 4 vCPUs (Intel Xeon).", "phonopy, phonon density of states from given force constants (24 atoms): 2 s on 4 vCPUs (Intel Xeon).", "phonopy, phonon dispersion from given force constants (24 atoms): 2 s on 4 vCPUs (Intel Xeon).", "Together these used 34 vCPU-hours."]}}